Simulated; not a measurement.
{"title": "K dissolved in Al", "series": ["Guests in Al, on the host's site", "K in elemental metals, on the host's site"], "method": "Plane-wave PAW DFT in our DFT code, in a neutral periodic cell of the ideal crystal, of fixed size, at 0 K, with no zero-point energy or spin–orbit coupling. The learned potential PET-MAD-S 1.6 proposed starting structures, and gives none of the values. r²SCAN relaxed them with quicker settings: a 2×2×2 k-mesh, a smearing of 0.2 eV, coarser grids, larger cores for a host's late metals, and plane waves that fade out around 390 eV. r²SCAN's energies are single points at those structures, on a 9×9×9 mesh (interpolated from a coarser one) with that cutoff at 390 eV and a search for lower electronic and magnetic states, and are extrapolated from a smearing of 0.1 eV to none. PBEsol, RPBE and optB86b-vdW gave single points on the coarse mesh, with spin only where r²SCAN has moments and with those structures stretched to each one's own lattice, and take r²SCAN's correction for the mesh.", "definitions": "A solution energy is that of putting one guest atom in the crystal, and is positive where that costs energy. The guest comes from body-centred cubic K. A removed host atom joins the host. A relaxation volume is by how much the defect would swell a free crystal, from the cell's pressure. The strain energy is roughly what that swelling would take off the solution energy, and hasn't been taken off. A route's highest saddle includes the making of any vacancy, and so is its activation energy in equilibrium, along its easiest direction. Routes and sites that aren't listed aren't compared, and may be lower.", "known_errors": "These solution energies haven't been checked against measurements. In metals, solutes' activation energies by vacancies were on average 6% off the measured ones, and their differences 74%. That misses our mark for the differences. In tests, a final mesh 1.6 times as dense moved 9 solution energies by 0.03 eV on average (0.9% of their size, and 0.06 eV at most). Cells of twice the size moved 15 solution energies by 0.05 eV on average (1.4% of their size, and 0.19 eV at most). VASP in our DFT code's place moved 9 solution energies by 0.01 eV on average (0.3% of their size, and 0.03 eV at most).", "doubts": ["Some of these results are doubtful; see the notes after them."], "host": {"name": "Al", "structure": "face-centred cubic", "space_group": "Fm-3m (225)", "r²SCAN lattice constants, Å": [3.995, 3.995, 3.995], "r²SCAN bulk modulus, GPa": 91, "supercell": "108 sites, at least 11.98 Å from their images"}, "sites": {"on the Al site": {"solution energy, eV": {"r²SCAN": 3.31, "PBEsol": 2.81, "RPBE": 3.13, "optB86b-vdW": 2.61}, "agreement": "r²SCAN, PBEsol, RPBE and optB86b-vdW put it from 2.61 to 3.31 eV, a spread of 21% of r²SCAN's value.", "in r²SCAN": {"guest's nearest atoms' distances, Å": {"Al": [2.98, 2.98, 2.98, 2.98, 2.98, 2.98, 2.98, 2.98, 2.98, 2.98, 2.98, 2.98]}, "guest's moment, μB": 0.0, "relaxation volume, Å³": 23.2, "those distances in the perfect crystal, Å": {"Al": [2.82, 2.82, 2.82, 2.82, 2.82, 2.82, 2.82, 2.82, 2.82, 2.82, 2.82, 2.82]}, "guest's distance from the site, Å": 0.0, "largest move of a host atom, Å": 0.16, "strain energy of the fixed cell, eV": 0.09, "atoms around the guest (x y z from it, Å)": "Al -2.11 0.00 2.11; Al 0.00 2.11 2.11; Al -2.11 2.11 0.00; Al 0.00 -2.11 2.11; Al 2.11 0.00 2.11; Al -2.11 -2.11 0.00; Al 2.11 2.11 0.00; Al -2.11 0.00 -2.11; Al 0.00 2.11 -2.11; Al 2.11 -2.11 0.00; Al 0.00 -2.11 -2.11; Al 2.11 0.00 -2.11"}}}, "compared": {"each route's highest saddle over the guest on its lowest site, or in a pair with a vacancy where that lies lower, eV": {"by vacancies": {"r²SCAN": 1.0, "PBEsol": 0.83, "RPBE": 0.86, "optB86b-vdW": 0.79}}, "such a pair's depth under the lowest site, with its vacancy paid for and with no clusters, eV": {"on Al sites": {"r²SCAN": 0.13, "PBEsol": 0.01, "RPBE": 0.25, "optB86b-vdW": 0.21}}}, "notes_on_the_results": {"doubts": ["The route by vacancies has doubts, which its own record lists."]}, "run_times": ["r²SCAN relaxation of the perfect supercell, in our DFT code (108 atoms): 19 s on 16 vCPUs (AMD EPYC).", "r²SCAN single points at the full cutoff, on the fine mesh with a search for lower electronic states, and on the coarse mesh, in our DFT code, 2 runs (108 atoms): 17 s each on one H100.", "single points in PBEsol, RPBE, optB86b-vdW, in our DFT code, 2 runs (108 atoms): 7 to 10 s each on one H100.", "relaxations of a reference crystal or molecule in each functional, in our DFT code, 4 runs (1 to 2 atoms): 5 to 22 s each on 8 vCPUs (AMD EPYC, Intel Xeon).", "a search for single sites' forms with the learned potential PET-MAD-S 1.6, which only proposes structures (108 atoms): 92 s on 4 vCPUs (AMD EPYC).", "r²SCAN relaxations of one site, in our DFT code (108 atoms): 27 s on 8 vCPUs (AMD EPYC 9755)."]}